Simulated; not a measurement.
{"material": "amorphous SiO₂/largely crystalline HfO₂ with an oxide layer of 75% Ti and 25% Ta", "family": "dipole layers between amorphous silica and largely crystalline hafnia", "design": {"dopant": "Ti", "codopant": "Ta", "share": 25}, "added_cations_1e14_per_cm2": {"Ta": 1.81, "Ti": 5.44}, "method": "Learned potentials made this structure. NEP89 quenched the two films, and PET-MAD relaxed them, and then, with every mass set to 25 u, melted the middle of the stack at 5000 K, held it at 3200 K for 4.5 ps, cooled it to 1400 K in 9 ps and then to 100 K, and relaxed it. r²SCAN at 500 eV (PAW, Γ point, dipole correction) then relaxed it for up to 12 steps, towards 0.12 eV/Å. Atoms tagged 0 stayed where the potentials put them, and those tagged 2 moved as one body. The undoped stacks' and crystalline oxides' values were calculated beforehand in the DFT code, with the same PAW files. A threshold shift is the vacuum step of a blank, which is the same stack with a layer of HfO₂, less this stack's.", "check_against_measurements": "This method missed its check: for six elements, differences between mean shifts were 0.32 V off, where 0.25 was allowed and predicting no change gives 0.44. That supports a large change's direction, and not its size. The other quantities are unchecked. Measured with Ti alone, in other stacks: about +0.25 V for 1 nm of its oxide (Maeng et al., Applied Physics Letters 96, 082905, 2010).", "limits": "There is no silicon channel, gate metal or fixed charge, and the layer was put at the interface by hand. The potentials have no explicit long-range electrostatics. PET-MAD's energies favour large dipoles more than r²SCAN's do, so it probably exaggerates differences between layers. The slab's free faces can set its gap. The melt's height is fixed by an assumed volume for each oxide, which the added thickness mostly repeats.", "note": "This is one small glass. Its step scatters from glass to glass by 0.6 to 1.2 V, depending on the layer, so only the mean of many is a prediction. A state's shares are as the DFT code divides it among the atoms, and another division would give other shares.", "zero_of_the_shifts": "The blank only adds HfO₂ to HfO₂, which should shift nothing, yet its vacuum step lies 0.26 ± 0.05 V from that of the stack with no layer, for an unknown cause. So the zero of these shifts is unsure by about that much, and those from the blank were mostly more negative than the measured ones.", "threshold_shift_of_all_cells_V": {"mean": -0.002, "standard_error": 0.066, "cells": 128, "mean_from_the_stack_with_no_layer": 0.263}, "r2SCAN": {"vacuum_step_hafnia_less_silica_eV": -1.137, "slab_gap_eV": 3.054, "highest_filled_state_shares": {"O": 0.94, "Si": 0.0, "Hf": 0.06, "Ta": 0.0, "Ti": 0.0}, "lowest_empty_state_shares": {"O": 0.2, "Si": 0.0, "Hf": 0.04, "Ta": 0.0, "Ti": 0.76}, "threshold_shift_V": -0.258, "largest_force_left_eV_per_angstrom": 0.099, "dopants": {"Ta": {"effective_coordination_number": 4.42, "oxygen_bond_angstrom": 1.926, "share_of_its_oxygens_on_Si": 0.5, "share_of_its_oxygens_on_Hf": 0.0}, "Ti": {"effective_coordination_number": 4.21, "oxygen_bond_angstrom": 1.868, "share_of_its_oxygens_on_Si": 0.35, "share_of_its_oxygens_on_Hf": 0.58}}, "Si_O_Si_bridges": 41, "oxygens_on_one_Si": 14, "O_O_bonds": 0}, "structure_from_the_learned_potentials": {"cell_angstrom": [10.5, 10.5, 29.0], "elements": "O O Si O Si O O O O O Si Si O O O O O O O Si O O Si O O O O O Si O O O O Si O Si O Si O O Si O O O Si O O O Si O Si Si Si Si Si O O O O O O O O O Si Si Si Si O Si O Si O O O Hf O O O O O O O Hf Hf O O O O O Hf Hf O O O O O O Hf Hf O O Hf O Hf O O Hf Hf O Hf Hf O O Hf O Hf O O Hf O O O O O O Hf O Hf O O Hf O O O Hf O Hf Hf O O Hf Hf O O O O O Ta O O O O Ti O O O O O O Ti Ti Ti Ta Ti O O O Ti", "tags": "1110110010000111110001001100101010111010100110110100000000110000011111112122121211122221112122111121111112211221122212222121222211221112112221121111111111111111111111111", "positions_angstrom": [[0.496, 3.408, 11.943], [10.359, 4.162, 9.443], [1.871, 0.632, 9.377], [2.556, 7.418, 8.617], [10.465, 2.91, 10.51], [5.552, 2.166, 12.636], [2.048, 0.667, 7.79], [3.734, 3.728, 5.857], [1.28, 9.673, 9.656], [0.396, 8.59, 7.573], [4.088, 7.032, 8.267], [5.14, 9.681, 6.738], [4.251, 5.845, 7.18], [8.242, 8.077, 11.924], [3.644, 7.734, 14.207], [6.722, 4.538, 12.443], [0.392, 7.487, 10.26], [4.793, 4.36, 10.726], [7.866, 5.01, 7.468], [4.957, 4.532, 6.541], [5.914, 10.472, 7.94], [8.281, 10.485, 9.153], [1.022, 4.642, 8.43], [4.654, 8.32, 7.477], [6.545, 1.414, 10.359], [6.427, 8.83, 10.079], [7.579, 8.41, 7.768], [7.849, 2.363, 8.207], [6.152, 0.914, 11.83], [9.134, 9.117, 5.696], [2.757, 0.684, 12.926], [1.551, 3.405, 7.519], [7.217, 4.008, 9.868], [1.189, 8.236, 8.921], [6.833, 8.922, 15.052], [0.279, 4.353, 13.262], [5.79, 5.181, 18.029], [7.139, 3.821, 8.287], [4.526, 6.543, 9.708], [9.204, 5.132, 5.325], [3.559, 5.368, 10.396], [6.347, 9.361, 5.662], [3.873, 10.435, 6.065], [2.353, 4.918, 9.405], [6.8, 7.747, 11.234], [7.524, 7.031, 5.581], [6.954, 6.304, 10.551], [0.964, 1.844, 9.862], [2.306, 0.413, 6.207], [3.216, 0.725, 10.272], [7.704, 5.474, 5.919], [7.001, 9.549, 8.763], [0.225, 5.644, 5.712], [2.143, 3.384, 5.977], [7.676, 8.526, 6.143], [5.615, 3.677, 7.758], [6.231, 4.824, 5.513], [2.024, 1.841, 5.473], [3.019, 5.958, 11.784], [9.054, 2.134, 10.619], [0.423, 7.21, 5.256], [0.58, 5.734, 7.306], [1.295, 9.807, 5.541], [1.266, 4.502, 5.148], [0.193, 8.676, 5.981], [6.054, 3.453, 13.416], [6.355, 4.856, 10.905], [7.973, 1.515, 9.588], [10.102, 9.611, 12.536], [2.811, 0.668, 14.561], [4.239, 0.131, 15.134], [3.432, 10.43, 11.668], [9.124, 6.882, 22.018], [0.3, 5.597, 20.217], [7.375, 9.635, 23.791], [5.627, 8.346, 23.411], [3.74, 0.402, 20.131], [2.129, 4.362, 21.828], [10.189, 2.238, 16.583], [3.878, 1.952, 23.85], [7.08, 3.085, 14.59], [2.521, 2.173, 15.088], [1.923, 5.899, 18.185], [9.131, 3.104, 23.416], [0.376, 0.518, 22.317], [5.632, 4.354, 21.831], [0.38, 1.952, 23.845], [5.013, 10.319, 11.898], [0.31, 0.271, 20.161], [3.246, 8.133, 19.143], [9.125, 8.347, 23.41], [9.076, 9.422, 19.755], [3.872, 9.636, 23.786], [7.376, 7.195, 23.838], [8.838, 2.432, 19.185], [3.604, 5.206, 16.336], [3.538, 3.215, 19.358], [9.08, 5.48, 18.126], [7.376, 5.763, 22.311], [7.347, 1.215, 18.409], [7.347, 5.176, 20.064], [3.462, 8.23, 16.549], [5.19, 9.294, 16.226], [0.685, 3.255, 19.193], [2.204, 9.658, 19.685], [3.874, 7.197, 23.837], [3.876, 4.392, 23.783], [2.087, 4.597, 19.711], [0.15, 1.491, 18.362], [0.372, 9.638, 23.782], [3.875, 5.765, 22.311], [6.023, 3.971, 16.244], [9.079, 0.074, 18.064], [7.38, 1.95, 23.852], [3.877, 0.518, 22.323], [0.378, 4.393, 23.779], [3.917, 6.747, 17.846], [5.63, 9.605, 21.833], [2.127, 6.885, 22.013], [5.631, 3.1, 23.418], [2.129, 1.632, 22.029], [2.097, 0.679, 18.153], [5.626, 6.879, 22.021], [7.876, 7.795, 19.541], [2.124, 9.608, 21.828], [9.129, 4.357, 21.828], [2.129, 3.104, 23.414], [5.63, 1.629, 22.036], [4.054, 1.524, 18.371], [8.61, 7.6, 17.076], [9.127, 1.633, 22.032], [7.378, 0.516, 22.324], [7.51, 2.688, 16.886], [7.01, 5.784, 15.678], [3.943, 5.616, 20.076], [2.125, 8.349, 23.407], [1.685, 4.588, 14.094], [5.442, 4.202, 19.768], [0.376, 5.767, 22.306], [7.381, 4.391, 23.786], [9.12, 9.608, 21.831], [9.252, 4.277, 19.722], [0.142, 6.861, 17.885], [0.377, 7.197, 23.833], [5.847, 7.654, 17.536], [4.557, 2.75, 16.797], [9.719, 3.598, 14.24], [1.261, 7.745, 13.265], [10.315, 7.586, 12.122], [0.83, 7.382, 16.13], [8.918, 0.642, 14.749], [9.11, 7.893, 14.257], [4.814, 4.044, 14.317], [7.364, 6.651, 18.306], [5.886, 2.338, 19.238], [3.009, 8.88, 11.539], [5.616, 0.182, 17.639], [0.332, 8.422, 19.074], [7.54, 0.222, 20.166], [7.417, 0.212, 12.527], [7.812, 7.372, 15.461], [3.752, 7.515, 12.463], [2.003, 8.218, 15.032], [8.605, 9.708, 13.58], [8.89, 2.414, 15.372], [10.146, 5.748, 12.622], [1.734, 10.012, 15.037], [5.578, 7.594, 12.28], [3.084, 3.955, 15.126]]}, "structure_after_r2SCAN": {"cell_angstrom": [10.5, 10.5, 29.0], "elements": "O O Si O Si O O O O O Si Si O O O O O O O Si O O Si O O O O O Si O O O O Si O Si O Si O O Si O O O Si O O O Si O Si Si Si Si Si O O O O O O O O O Si Si Si Si O Si O Si O O O Hf O O O O O O O Hf Hf O O O O O Hf Hf O O O O O O Hf Hf O O Hf O Hf O O Hf Hf O Hf Hf O O Hf O Hf O O Hf O O O O O O Hf O Hf O O Hf O O O Hf O Hf Hf O O Hf Hf O O O O O Ta O O O O Ti O O O O O O Ti Ti Ti Ta Ti O O O Ti", "tags": "1110110010000111110001001100101010111010100110110100000000110000011111112122121211122221112122111121111112211221122212222121222211221112112221121111111111111111111111111", "positions_angstrom": [[0.512, 3.436, 11.938], [10.36, 4.158, 9.438], [1.885, 0.634, 9.375], [2.556, 7.418, 8.617], [10.481, 2.915, 10.511], [5.571, 2.231, 12.639], [2.048, 0.667, 7.79], [3.734, 3.728, 5.857], [1.293, 9.676, 9.656], [0.396, 8.59, 7.573], [4.088, 7.032, 8.267], [5.14, 9.681, 6.738], [4.251, 5.845, 7.18], [8.266, 8.083, 11.899], [3.641, 7.752, 14.176], [6.736, 4.602, 12.418], [0.389, 7.499, 10.241], [4.796, 4.373, 10.714], [7.866, 5.01, 7.468], [4.957, 4.532, 6.541], [5.914, 10.472, 7.94], [8.279, 10.487, 9.157], [1.022, 4.642, 8.43], [4.654, 8.32, 7.477], [6.56, 1.443, 10.366], [6.427, 8.845, 10.081], [7.579, 8.41, 7.768], [7.849, 2.363, 8.207], [6.171, 0.97, 11.845], [9.134, 9.117, 5.696], [2.764, 0.743, 12.871], [1.551, 3.405, 7.519], [7.223, 4.016, 9.866], [1.189, 8.236, 8.921], [6.898, 9.033, 15.012], [0.306, 4.412, 13.234], [5.792, 5.281, 17.99], [7.139, 3.821, 8.287], [4.519, 6.555, 9.714], [9.204, 5.132, 5.325], [3.554, 5.375, 10.396], [6.347, 9.361, 5.662], [3.873, 10.435, 6.065], [2.352, 4.921, 9.405], [6.824, 7.756, 11.221], [7.524, 7.031, 5.581], [6.95, 6.327, 10.503], [0.991, 1.85, 9.879], [2.306, 0.413, 6.207], [3.251, 0.727, 10.234], [7.704, 5.474, 5.919], [7.001, 9.549, 8.763], [0.225, 5.644, 5.712], [2.143, 3.384, 5.977], [7.676, 8.526, 6.143], [5.615, 3.677, 7.758], [6.231, 4.824, 5.513], [2.024, 1.841, 5.473], [3.02, 5.971, 11.783], [9.071, 2.138, 10.614], [0.423, 7.21, 5.256], [0.58, 5.734, 7.306], [1.295, 9.807, 5.541], [1.266, 4.502, 5.148], [0.193, 8.676, 5.981], [6.074, 3.528, 13.405], [6.356, 4.883, 10.878], [7.984, 1.519, 9.59], [10.084, 9.664, 12.528], [2.848, 0.747, 14.504], [4.294, 0.206, 15.034], [3.461, 10.46, 11.644], [9.114, 6.986, 21.985], [0.297, 5.724, 20.174], [7.364, 9.739, 23.758], [5.617, 8.45, 23.378], [3.736, 0.519, 20.094], [2.119, 4.466, 21.795], [10.216, 2.383, 16.575], [3.868, 2.056, 23.817], [7.105, 3.162, 14.572], [2.565, 2.245, 15.041], [1.949, 6.007, 18.162], [9.121, 3.208, 23.383], [0.366, 0.622, 22.284], [5.622, 4.458, 21.798], [0.37, 2.056, 23.812], [5.037, 10.37, 11.903], [0.299, 0.383, 20.131], [3.221, 8.262, 19.077], [9.115, 8.451, 23.377], [9.08, 9.538, 19.726], [3.862, 9.74, 23.753], [7.366, 7.299, 23.805], [8.83, 2.539, 19.162], [3.575, 5.342, 16.283], [3.532, 3.34, 19.297], [9.094, 5.568, 18.095], [7.366, 5.867, 22.278], [7.338, 1.322, 18.395], [7.344, 5.296, 20.028], [3.529, 8.36, 16.496], [5.244, 9.417, 16.175], [0.671, 3.37, 19.188], [2.197, 9.787, 19.652], [3.863, 7.301, 23.804], [3.866, 4.496, 23.75], [2.09, 4.709, 19.683], [0.136, 1.615, 18.341], [0.362, 9.742, 23.749], [3.865, 5.869, 22.278], [6.055, 4.058, 16.225], [9.071, 0.185, 18.035], [7.37, 2.054, 23.819], [3.867, 0.622, 22.29], [0.368, 4.497, 23.746], [3.918, 6.874, 17.786], [5.62, 9.709, 21.8], [2.117, 6.989, 21.98], [5.621, 3.204, 23.385], [2.119, 1.736, 21.996], [2.09, 0.798, 18.127], [5.616, 6.983, 21.988], [7.892, 7.898, 19.51], [2.114, 9.712, 21.795], [9.119, 4.461, 21.795], [2.119, 3.208, 23.381], [5.619, 1.733, 22.003], [4.043, 1.641, 18.334], [8.639, 7.685, 17.048], [9.117, 1.737, 21.999], [7.368, 0.62, 22.292], [7.53, 2.774, 16.861], [7.05, 5.855, 15.654], [3.938, 5.725, 20.064], [2.115, 8.453, 23.374], [1.704, 4.654, 14.067], [5.431, 4.319, 19.734], [0.365, 5.871, 22.273], [7.371, 4.495, 23.753], [9.11, 9.712, 21.798], [9.255, 4.382, 19.697], [0.16, 6.96, 17.89], [0.367, 7.301, 23.8], [5.892, 7.759, 17.482], [4.538, 2.889, 16.758], [9.735, 3.691, 14.222], [1.24, 7.834, 13.271], [10.313, 7.644, 12.105], [0.872, 7.507, 16.152], [8.959, 0.738, 14.759], [9.133, 7.948, 14.243], [4.853, 4.152, 14.306], [7.382, 6.743, 18.285], [5.876, 2.455, 19.208], [3.047, 8.906, 11.54], [5.612, 0.312, 17.584], [0.328, 8.527, 19.063], [7.529, 0.322, 20.136], [7.439, 0.282, 12.549], [7.838, 7.449, 15.441], [3.789, 7.527, 12.442], [2.018, 8.301, 14.998], [8.62, 9.792, 13.614], [8.916, 2.514, 15.36], [10.183, 5.801, 12.595], [1.778, 10.1, 15.012], [5.619, 7.614, 12.288], [3.108, 4.047, 15.11]]}, "run_times": ["melt and quench of 2 cells with the learned potential PET-MAD, 64 runs (169 atoms): 2,321 to 8,262 s each on 4 vCPUs (AMD EPYC, Intel Xeon).", "r²SCAN relaxation, 128 runs (169 atoms): 108 to 1,834 s each on 16 vCPUs (AMD EPYC, Intel Xeon).", "HSE06 single point, 4 runs (169 atoms): 456 to 996 s each on 16 vCPUs (AMD EPYC, Intel Xeon)."]}